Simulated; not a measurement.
{"formula": "Y3RhIn5", "space_group": "P-62m", "property": "relaxed structure and formation energy", "method": {"name": "r²SCAN", "program": "dft", "known_error": "On alloys and other crystals with few anions or none in our tests, it missed measured formation enthalpies by 0.05 eV per atom and volumes by 1.5% on average. Its competing phases and elements may have used any of our builds. Put on one zero, their energies agreed within 0.13 meV per atom in nine of ten, but about one magnetic run in fifty ended in another state."}, "notes": ["A learned potential took the relaxation's first steps, and DFT finished it. No distortion of lower symmetry was looked for, except any that an order of spins or orbitals brings, so the crystal may be unstable against one.", "The hull is built from a list of measured and predicted phases of these elements, in the same method. Most of those were relaxed by a learned potential and then loosely by DFT, which in a few left the potential's cell as it was.", "In our tests the cohesive energies of 22 transition metals missed by 0.4 eV per atom on average, and a compound carries its elements' errors in proportion.", "The states at the Fermi level are averaged over about 0.1 eV.", "A label such as In1 counts that element's sites, in the structure's order.", "The formation energy is relative to hcp Y (ferromagnetic in r²SCAN, unlike the real metal; the moments lower that metal by about 40 meV per Y atom), fcc Rh and tetragonal In.", "Our list of phases has no other structure of this formula, so none was compared."], "values": {"formation_energy_eV_per_atom": -0.718, "energy_above_hull_meV_per_atom": 0, "cohesive_energy_eV_per_atom": 4.03, "band_gap_eV": 0.0, "states_at_fermi_level_per_eV_per_atom": 0.32, "unenhanced_sommerfeld_coefficient_mJ_per_K2_per_mol_of_atoms": 0.75, "density_g_per_cm3": 7.27, "volume_Å3_per_atom": 23.94, "magnetic_order": "none", "dimensions_of_bonding": 3, "is_polar": false, "nearest_neighbours_Å": {"Rh–In": 2.86, "In–In": 2.9, "Y–Rh": 2.93}, "neighbours": {"Y": "1 Rh at 2.93 Å and 10 In (4 at 3.21, 4 at 3.40 and 2 at 3.55 Å)", "Rh": "6 In at 2.86 Å and 3 Y at 2.93 Å", "In1": "3 In at 2.90 Å and 6 Y at 3.21 Å", "In2": "2 Rh at 2.86 Å, 4 In (2 at 2.90 and 2 at 3.05 Å) and 6 Y (4 at 3.40 and 2 at 3.55 Å) [distorted cuboctahedron]"}, "shortest_distances_of_other_pairs_Å": {"Y–Y": 3.96}, "lowest_mixture_of_other_formulas": [{"formula": "Y3Rh2In4", "space_group": "P-6", "share_of_atoms": 0.5, "formation_energy_eV_per_atom": -0.789, "structure_is_by_analogy": true}, {"formula": "Y3In5", "space_group": "Pnma", "share_of_atoms": 0.333, "formation_energy_eV_per_atom": -0.621, "structure_is_from": "the Materials Project"}, {"formula": "YIn3", "space_group": "Pm-3m", "share_of_atoms": 0.167, "formation_energy_eV_per_atom": -0.528, "structure_is_from": "the Materials Project"}], "energy_above_that_mixture_meV_per_atom": -28}, "structure": {"cell": {"a": 7.434, "c": 4.502}, "sites": [["Y", "3f", 0.394, 0, 0], ["Rh", "1a", 0, 0, 0], ["In", "2d", "1/3", "2/3", 0.5], ["In", "3g", 0.7633, 0, 0.5]], "relaxed_in": "r²SCAN", "before_relaxation": {"source": "a guess, made by putting other elements into another crystal's structure, and relaxing or resizing it with learned potentials", "space_group": "P-62m", "cell": {"a": 7.48, "c": 4.46}, "sites": [["Y", "3f", 0.3936, 0, 0], ["Rh", "1a", 0, 0, 0], ["In", "2d", "1/3", "2/3", 0.5], ["In", "3g", 0.7649, 0, 0.5]]}}, "notes_on_the_results": {"notes": ["The relaxed crystal is itself among the listed phases, one built by analogy with a form of Y₃IrIn₅.", "No lower state came from starting with parallel spins."]}, "run_times": {"relaxation_and_ground_state": ["The learned potential PET-MAD, first guess at the structure, which DFT may not use (9 atoms): 8 s on 4 vCPUs (AMD EPYC).", "r²SCAN single point, 5 runs (9 atoms): from 12 s (200 k-points, light settings) to 22 s (539 k-points) on 4 vCPUs (AMD EPYC), summing to 93 s.", "r²SCAN relaxation (9 atoms, 225 k-points, 4 steps): 19 s on 4 vCPUs (AMD EPYC).", "r²SCAN relaxation (9 atoms, 539 k-points, 5 steps): 13 s on 16 vCPUs (AMD EPYC).", "r²SCAN single point with band energies (9 atoms, 243 k-points, bands at 116 k-points): 12 s on 16 vCPUs (AMD EPYC).", "Together these used 15 vCPU-minutes."]}}